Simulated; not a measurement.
{"material": "amorphous Bi₆₅Ta₂₂W₁₃ oxide", "family": "optical oxide films and glasses", "design": {"base": "Bi", "second": "Ta", "second_percent": 22, "third": "W", "third_percent": 13, "fourth": null, "fourth_percent": 0}, "nominal_atomic_percent": {"Bi": 22.3, "O": 65.69, "Ta": 7.55, "W": 4.46}, "method": "One cell of this glass, which learned potentials quenched from the melt and DFT then relaxed. One cell's values scatter about the glass's. Springs kept the hot anions from pairing. So fast a quench leaves more disorder than a real glass has, and the composition may really crystallise or unmix. VASP then calculated the cells in r²SCAN+rVV10 at one k-point, without spin. A cell counts as relaxed if no force is over 0.15 eV/Å. A learned potential proposes how the ions follow a strain or a field, and directions in which it slides are pinned. That can leave one cell's modulus a fifth too high. The moduli are Voigt's averages, an upper bound. Neighbours are counted within 1.32 times the cation's usual distance to its three nearest anions, and their means are over the cations. The mean bond length averages each kind of bond's median. The formation energy is from the elements' crystals and molecules, whose runs had their own cutoff and k-meshes, with no correction. The electrons' responses are plain r²SCAN's. ε∞ and the Born charges are from our DFT code, by perturbation theory on a 3×3×3 mesh, and the ions' part of κ from its r²SCAN+rVV10 forces at one k-point. For the charges and the ions' part, our DFT code first relaxed each cell's atoms and volume again, in r²SCAN+rVV10. ε∞, the other values and any relaxed structure shown are of the cells as VASP had relaxed them. The spectrum is VASP's, of independent electrons on a 2×2×2 mesh, with the empty bands raised by HSE06's shift. Tauc's line is fitted where α is 30,000 to 200,000 per cm, and no gap is given where it ends well below the cells' lowest transitions. The index is at 633 nm, from our DFT code's ε∞, with that spectrum's dispersion.", "check_against_measurements": {"summary": "Against measurements on dense films and bulk glasses of oxides and oxynitrides, this method's mean error, and its root-mean-square error in a change, were: density 1% low and 5% (45 cases); Young's modulus 18% low and 21% (29 cases); index 1% high and 3% (34 cases); dielectric constant κ 3% low and 37% (76 cases); Tauc gap 13% low and 23% (31 cases, and 1 with no value). Over amorphous materials of all sorts, they were 1% high and 2% for 50 bond lengths, and 1% high and 13% for 53 coordination numbers. No formation energy or thermal conductivity was compared. Those cases had ε∞, the Born charges and the forces from VASP, so the index and κ with our DFT code's haven't been compared with measurements.", "properties": {"density": {"bar": "met", "least_change_taken_as_resolved": "12%"}, "Young's modulus": {"bar": "missed, with an error in a change of 21% (23% among films), against a bar of 11% and 64% for predicting no change", "least_change_taken_as_resolved": "26%"}, "refractive index": {"bar": "missed, with an error in a change of 4.1% among films, against a bar of 3.5% and 19% for predicting no change", "least_change_taken_as_resolved": "7%"}, "dielectric constant κ": {"bar": "missed, with an error in a change of 37% (45% among films), against a bar of 15% and 90% for predicting no change", "least_change_taken_as_resolved": "57%"}, "Tauc gap": {"bar": "missed, with an error in a change of 23%, against a bar of 9% and 39% for predicting no change", "least_change_taken_as_resolved": "26%"}, "mean bond length": {"bar": "missed, with an error in a change of 2.7% among films, against a bar of 2% and 22% for predicting no change", "least_change_taken_as_resolved": "4%"}, "mean coordination number": {"bar": "missed, with an error in a change of 13% (15% among films), against a bar of 10% and 69% for predicting no change", "least_change_taken_as_resolved": "17%"}}}, "atoms_in_the_cell": {"Bi": 22, "O": 65, "Ta": 8, "W": 4}, "density_g_per_cm3": 8.564, "youngs_modulus_gpa": null, "mean_coordination": 5.618, "mean_bond_length_angstrom": 2.191, "formation_energy_ev_per_atom": -2.01, "static_dielectric_constant": 27.75, "refractive_index": 2.308, "tauc_gap_ev": 3.772, "bulk_modulus_gpa": null, "shear_modulus_gpa": null, "electronic_dielectric_constant": 5.019, "hse06_gap_between_levels_at_gamma_ev": 4.024, "failures": [], "structure_from_the_learned_potential": {"cubic_cell_side_angstrom": 11.62, "positions_angstrom": {"Bi": [[0.461, 11.131, 2.866], [3.423, 8.951, 9.931], [1.035, 0.57, 10.402], [11.18, 0.385, 6.78], [7.479, 0.435, 3.003], [5.788, 7.527, 6.125], [6.416, 4.27, 8.173], [2.194, 4.328, 0.69], [10.039, 2.746, 9.727], [3.223, 1.939, 6.636], [3.666, 0.411, 1.358], [3.131, 5.772, 4.884], [7.095, 5.509, 3.566], [10.225, 2.899, 1.805], [3.436, 8.074, 2.262], [11.47, 7.236, 3.297], [9.438, 11.133, 0.163], [3.087, 5.386, 8.772], [7.241, 0.517, 8.368], [5.323, 6.201, 0.116], [9.232, 5.845, 0.46], [9.602, 6.306, 6.598]], "O": [[6.869, 10.645, 1.139], [1.291, 5.478, 10.132], [8.259, 4.469, 6.414], [1.309, 8.636, 5.524], [5.582, 3.496, 4.506], [10.174, 0.042, 2.062], [3.293, 4.307, 3.342], [5.251, 8.296, 0.901], [8.218, 1.609, 9.803], [3.51, 2.607, 1.37], [11.132, 5.27, 5.399], [6.775, 2.43, 7.092], [5.095, 5.48, 7.1], [1.858, 2.584, 10.775], [2.285, 8.666, 0.536], [10.782, 1.415, 11.246], [3.624, 0.479, 10.829], [11.274, 1.208, 8.674], [9.062, 8.971, 1.029], [4.646, 3.136, 8.626], [5.194, 6.456, 4.22], [8.157, 2.294, 4.234], [10.368, 2.678, 6.105], [7.784, 7.232, 8.231], [8.423, 10.152, 9.101], [1.307, 8.339, 9.921], [10.423, 4.061, 11.61], [2.068, 4.123, 5.95], [3.749, 4.276, 10.821], [3.745, 1.532, 3.915], [3.528, 6.151, 1.186], [11.185, 7.995, 7.755], [11.329, 10.163, 11.384], [3.017, 10.534, 3.231], [10.717, 7.466, 10.555], [1.861, 6.698, 3.373], [9.304, 4.818, 2.336], [11.5, 6.827, 1.195], [7.691, 7.134, 5.07], [5.885, 11.454, 4.337], [8.776, 0.895, 6.993], [7.293, 8.149, 10.914], [7.263, 6.791, 1.827], [3.453, 11.471, 6.239], [1.515, 0.309, 1.218], [5.606, 2.212, 10.959], [8.263, 2.047, 1.147], [0.839, 10.411, 7.675], [7.475, 9.429, 6.415], [5.772, 4.233, 1.826], [5.86, 1.792, 2.205], [5.767, 9.212, 8.791], [7.53, 4.399, 11.349], [0.318, 9.103, 2.224], [2.757, 1.502, 8.652], [1.58, 6.696, 7.772], [8.939, 10.942, 4.637], [9.98, 8.492, 5.082], [4.093, 6.941, 9.883], [0.393, 3.248, 3.567], [4.525, 8.995, 5.016], [3.047, 8.793, 7.798], [10.452, 5.42, 8.476], [7.385, 9.136, 3.322], [1.128, 1.742, 6.085]], "Ta": [[7.243, 8.821, 1.378], [0.382, 8.454, 0.148], [3.738, 2.309, 10.15], [6.694, 2.984, 0.628], [0.089, 6.614, 9.176], [0.349, 3.552, 5.335], [4.193, 10.766, 4.688], [8.44, 2.596, 6.006]], "W": [[4.563, 2.957, 3.19], [1.284, 8.701, 7.256], [7.387, 8.681, 9.203], [8.393, 9.279, 4.894]]}}, "structure_relaxed_by_dft": {"cubic_cell_side_angstrom": 11.489, "positions_angstrom": {"Bi": [[0.398, 10.994, 2.872], [3.439, 8.878, 9.874], [0.979, 0.522, 10.261], [11.048, 0.38, 6.69], [7.436, 0.402, 2.969], [5.717, 7.475, 6.077], [6.402, 4.23, 8.093], [2.088, 4.336, 0.645], [9.862, 2.775, 9.605], [3.245, 1.96, 6.533], [3.598, 0.365, 1.354], [3.074, 5.788, 4.892], [7.048, 5.398, 3.554], [10.159, 2.841, 1.781], [3.356, 8.018, 2.265], [11.229, 7.047, 3.271], [9.23, 11.096, 0.095], [3.138, 5.306, 8.658], [7.121, 0.439, 8.25], [5.287, 6.1, 0.151], [9.182, 5.84, 0.441], [9.517, 6.283, 6.537]], "O": [[6.849, 10.546, 1.041], [1.303, 5.412, 10.098], [8.109, 4.419, 6.322], [1.291, 8.638, 5.483], [5.585, 3.442, 4.449], [9.985, 0.086, 2.047], [3.257, 4.268, 3.379], [5.185, 8.253, 0.889], [8.092, 1.504, 9.732], [3.45, 2.57, 1.388], [11.061, 5.26, 5.279], [6.677, 2.359, 7.013], [5.023, 5.438, 7.031], [1.811, 2.568, 10.654], [2.227, 8.65, 0.527], [10.614, 1.429, 11.131], [3.519, 0.413, 10.673], [11.151, 1.303, 8.553], [8.994, 8.803, 0.965], [4.571, 3.13, 8.497], [5.148, 6.37, 4.202], [8.119, 2.289, 4.102], [10.257, 2.688, 6.008], [7.715, 7.077, 8.109], [8.403, 10.002, 9.044], [1.289, 8.247, 9.795], [10.37, 4.048, 11.466], [2.064, 4.095, 5.958], [3.75, 4.217, 10.716], [3.715, 1.472, 3.917], [3.438, 6.105, 1.167], [11.016, 7.878, 7.654], [11.16, 10.1, 11.186], [2.91, 10.406, 3.204], [10.541, 7.406, 10.392], [1.789, 6.624, 3.336], [9.268, 4.824, 2.358], [11.334, 6.7, 1.13], [7.636, 7.11, 5.005], [5.844, 11.307, 4.381], [8.691, 0.877, 6.891], [7.211, 7.967, 10.783], [7.167, 6.717, 1.826], [3.427, 11.313, 6.251], [1.436, 0.321, 1.208], [5.526, 2.08, 10.788], [8.169, 1.974, 1.128], [0.79, 10.308, 7.734], [7.452, 9.359, 6.424], [5.714, 4.166, 1.808], [5.777, 1.716, 2.166], [5.737, 9.142, 8.702], [7.433, 4.29, 11.159], [0.223, 8.977, 2.181], [2.678, 1.491, 8.523], [1.569, 6.614, 7.671], [8.959, 10.835, 4.623], [9.931, 8.369, 5.053], [4.144, 6.868, 9.768], [0.446, 3.238, 3.449], [4.425, 8.873, 4.938], [3.042, 8.7, 7.718], [10.355, 5.291, 8.39], [7.346, 9.11, 3.288], [1.142, 1.706, 5.915]], "Ta": [[7.178, 8.711, 1.356], [0.314, 8.404, 0.147], [3.659, 2.254, 10.023], [6.601, 2.886, 0.584], [0.115, 6.508, 9.088], [0.382, 3.516, 5.231], [4.12, 10.674, 4.66], [8.329, 2.558, 5.896]], "W": [[4.504, 2.923, 3.15], [1.269, 8.626, 7.222], [7.348, 8.543, 9.089], [8.347, 9.182, 4.879]]}}, "notes_on_the_results": {"why_null": "Values of youngs_modulus_gpa, bulk_modulus_gpa and shear_modulus_gpa that aren't known to be sound are left out."}, "run_times": ["melt and quench on the learned potential PET-MAD-S 1.6, 6 runs (99 to 102 atoms): 8,668 to 11,839 s each on 4 vCPUs (AMD EPYC, Intel Xeon).", "r²SCAN response to a field in our DFT code, 8 runs (99 to 102 atoms): 39 to 61 s each on one H100.", "r²SCAN+rVV10 relaxation in our DFT code, 4 runs (99 to 102 atoms): 101 to 259 s each on 8 vCPUs (AMD EPYC, Intel Xeon).", "r²SCAN+rVV10 force constants in our DFT code, along moves proposed by the learned potential PET-MAD-S 1.6, 4 runs (99 to 102 atoms): 224 to 582 s each on 8 vCPUs (AMD EPYC, Intel Xeon)."]}